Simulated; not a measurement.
{"formula": "Hf3TiFe4", "space_group": "P4/mmm", "property": "magnetic ordering temperature, exchange couplings and magnons", "method": {"name": "r²SCAN linear response, with a classical Monte Carlo", "program": "The DFT code and UppASD 6.0.2"}, "notes": ["The spins are turned slightly, with all the electrons free to relax, and the energy is mapped on E = −Σ J e·e over pairs of unit vectors, so a positive J favours parallel spins.", "The model leaves out anisotropy, which can hold a collinear order against a small gain.", "The Curie–Weiss temperature is much rougher than an ordering temperature, and can have the wrong sign where couplings compete.", "A coupling's neighbours are the number of such pairs that an atom of its first site has, on average.", "An element's sites are numbered as they come in the structure.", "The values leave out spin–orbit coupling.", "The remaining notes are on the crystal's structure and ground state.", "r²SCAN puts the magnetic metals Cr, Fe and Co too low in energy beside many of their compounds, so one that has been made can seem unstable, most of all where that element is among its competing phases.", "r²SCAN can give a metal moments that are too large, or that the real one lacks, and can choose the wrong order."], "caution": "Some of these results are doubtful; see the notes after them.", "structure": {"cell": {"a": 3.095, "c": 12.302}, "sites": [["Hf", "1a", 0, 0, 0], ["Hf", "2g", 0, 0, 0.2557], ["Ti", "1b", 0, 0, 0.5], ["Fe", "2h", 0.5, 0.5, 0.127], ["Fe", "2h", 0.5, 0.5, 0.3831]], "relaxed_in": "r²SCAN", "starting_structure": "a calculated one from the Alexandria database"}, "values": {"neel_temperature_K": null, "mean_field_temperature_K": null, "curie_weiss_temperature_K": 356, "model_keeps_the_order": false, "magnon_bandwidth_meV": null, "mean_spins_by_hirshfeld_partitioning_μB": {"Fe1": 0.32, "Fe2": 1.01}, "chief_couplings": [{"pair": "Fe2–Fe2", "distance_Å": 2.88, "neighbours": 1, "spins": "opposed", "J_meV": 3.1}, {"pair": "Fe2–Fe2", "distance_Å": 3.1, "neighbours": 4, "spins": "parallel", "J_meV": 18.0}, {"pair": "Fe2–Fe2", "distance_Å": 6.19, "neighbours": 4, "spins": "parallel", "J_meV": 7.3}, {"pair": "Fe1–Fe1", "distance_Å": 3.1, "neighbours": 4, "spins": "parallel", "J_meV": 0.7}, {"pair": "Fe1–Fe1", "distance_Å": 3.12, "neighbours": 1, "spins": "opposed", "J_meV": 1.3}, {"pair": "Fe1–Fe2", "distance_Å": 3.15, "neighbours": 1, "spins": "opposed", "J_meV": 3.5}, {"pair": "Fe1–Fe2", "distance_Å": 4.42, "neighbours": 4, "spins": "opposed", "J_meV": -1.1}, {"pair": "Fe1–Fe2", "distance_Å": 5.39, "neighbours": 4, "spins": "opposed", "J_meV": -1.1}, {"pair": "Fe1–Fe2", "distance_Å": 6.27, "neighbours": 1, "spins": "parallel", "J_meV": 1.4}]}, "ground_state": {"method": "r²SCAN", "program": "dft", "energy_above_hull_meV_per_atom": 72, "magnetic_order": "antiferromagnetic"}, "notes_on_the_results": {"notes": ["In this calculation it is a metal. The moment on Hf2 (0.15 μB) counts as induced, and not as a spin. Induced moments are by Hirshfeld's partitioning. The spins of Fe1 and Fe2 are given the atoms' own moments, by Hirshfeld's partitioning, since the DFT code's figure for the moment that turns with each is much smaller, or of the other sign. The magnons depend on that choice, and are rough.", "All of one atom's couplings add up to: Fe1 +9.42, Fe2 +115 meV. In such a sum each counts as positive where it favours this order. The model fades them out between 12 and 24 Å, and each sum is of the faded ones, though the chief couplings are given whole. In the model, parallel spins lie 8.6 meV per spin above this order, with the structure held.", "Cooled in UppASD, the model ends in another collinear order, 0.13 meV per spin below this order. That gain is 0.4% of the cooled state's energy. In that state the Fe2–Fe2 pairs at 2.88 Å that are opposed in this order have a mean cosine of +1.00, and the Fe2–Fe2 pairs at 4.23 Å that are opposed in this order have a mean cosine of +1.00.", "In a classical Monte Carlo (UppASD) the cooled state orders at 310 K, against 432 K in mean field. Since that state isn't the collinear order that was calculated, neither of its temperatures is given as a value. Couplings from small turns may not hold so far from the calculated order, so they suggest only that turning some spins would lower it. Moments this small change their size as they turn, which the model leaves out, so the temperatures may be wrong by a factor of two or more.", "The response is on a k-mesh of 784 points, with a smearing of 0.1 eV.", "A metal's distant couplings converge slowly. In our test on 142 metals of up to 16 atoms, by the force theorem, a k-mesh 1.5 times as fine, with the couplings faded out by 36 Å, changed the mean-field temperature by a median 1%. It changed those stiffnesses and magnon speeds that we would give as values by a median 3%, and one in ten by over 14%, and it reversed the order's stability against small turns in 9 of the metals."]}, "run_times": {"this_property": ["r²SCAN single point (8 atoms, 144 k-points, spin-polarised, light settings): 16 s on 4 vCPUs (AMD EPYC).", "r²SCAN single point with exchange couplings (8 atoms, 784 k-points, spin-polarised): 11 min on 16 vCPUs (Intel Xeon).", "UppASD, classical Heisenberg Monte Carlo temperature scan with the model's ground state (4 spins and 3,896 couplings per cell, supercells of some thousands of spins): 19 min on 4 vCPUs (AMD EPYC).", "Together these used 4.3 vCPU-hours."]}}